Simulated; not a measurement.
{"material": "amorphous SiO₂/largely crystalline HfO₂ with an oxide layer of 75% Rb and 25% Ge", "family": "dipole layers between amorphous silica and largely crystalline hafnia", "design": {"dopant": "Rb", "codopant": "Ge", "share": 25}, "added_cations_1e14_per_cm2": {"Ge": 1.81, "Rb": 5.44}, "method": "Learned potentials made this structure. NEP89 quenched the two films, and PET-MAD relaxed them, and then, with every mass set to 25 u, melted the middle of the stack at 5000 K, held it at 3200 K for 4.5 ps, cooled it to 1400 K in 9 ps and then to 100 K, and relaxed it. r²SCAN at 500 eV (PAW, Γ point, dipole correction) then relaxed it for up to 12 steps, towards 0.12 eV/Å. Atoms tagged 0 stayed where the potentials put them, and those tagged 2 moved as one body. The undoped stacks' and crystalline oxides' values were calculated beforehand in the DFT code, with the same PAW files. A threshold shift is the vacuum step of a blank, which is the same stack with a layer of HfO₂, less this stack's.", "check_against_measurements": "This method missed its check: for six elements, differences between mean shifts were 0.32 V off, where 0.25 was allowed and predicting no change gives 0.44. That supports a large change's direction, and not its size. The other quantities are unchecked. No measured shift was compared for Ge. No measured shift was compared for Rb.", "limits": "There is no silicon channel, gate metal or fixed charge, and the layer was put at the interface by hand. The potentials have no explicit long-range electrostatics. PET-MAD's energies favour large dipoles more than r²SCAN's do, so it probably exaggerates differences between layers. The slab's free faces can set its gap. The melt's height is fixed by an assumed volume for each oxide, which the added thickness mostly repeats.", "note": "This is one small glass. Its step scatters from glass to glass by 0.6 to 1.2 V, depending on the layer, so only the mean of many is a prediction. A state's shares are as the DFT code divides it among the atoms, and another division would give other shares.", "zero_of_the_shifts": "The blank only adds HfO₂ to HfO₂, which should shift nothing, yet its vacuum step lies 0.26 ± 0.05 V from that of the stack with no layer, for an unknown cause. So the zero of these shifts is unsure by about that much, and those from the blank were mostly more negative than the measured ones.", "threshold_shift_of_all_cells_V": {"mean": -1.638, "standard_error": 0.102, "cells": 123, "mean_from_the_stack_with_no_layer": -1.373}, "r2SCAN": {"vacuum_step_hafnia_less_silica_eV": 3.857, "slab_gap_eV": 0.728, "highest_filled_state_shares": {"O": 0.95, "Si": 0.0, "Hf": 0.05, "Rb": 0.0, "Ge": 0.0}, "lowest_empty_state_shares": {"O": 0.74, "Si": 0.21, "Hf": 0.0, "Rb": 0.04, "Ge": 0.0}, "threshold_shift_V": -5.801, "largest_force_left_eV_per_angstrom": 0.166, "dopants": {"Ge": {"effective_coordination_number": 3.91, "oxygen_bond_angstrom": 1.759, "share_of_its_oxygens_on_Si": 0.12, "share_of_its_oxygens_on_Hf": 0.75}, "Rb": {"effective_coordination_number": 5.11, "oxygen_bond_angstrom": 2.823, "share_of_its_oxygens_on_Si": 0.56, "share_of_its_oxygens_on_Hf": 0.48}}, "Si_O_Si_bridges": 45, "oxygens_on_one_Si": 6, "O_O_bonds": 0}, "structure_from_the_learned_potentials": {"cell_angstrom": [10.5, 10.5, 30.0], "elements": "O O O O O Si Si O Si Si Si Si O O O O O O Si O O O Si O Si Si O Si Si O O O O O O Si O O O O Si O O O O Si Si Si O O O Si Si Si O O O O O O O Si O O O Si O O Si Si O O Hf Hf O Hf Hf O Hf O O O O O Hf O O O O Hf O O Hf Hf Hf Hf Hf O Hf O O Hf Hf O O O O O O O O Hf O O Hf O Hf O O O O O Hf O O Hf O O O O O Hf O O O O Hf O Hf O O O Hf O O Rb O O Rb Ge Rb Rb O Ge O O Rb O Rb", "tags": "111000101010110100111100010011000101110011101011010100111101110001110000212121122211121111122121111122212111222222222221211111122122211121121222111111111111111", "positions_angstrom": [[7.602, 0.804, 10.211], [1.223, 7.961, 9.882], [9.755, 8.502, 12.93], [3.056, 2.138, 5.575], [9.836, 2.84, 7.868], [6.588, 8.017, 8.825], [9.431, 6.97, 12.468], [6.633, 6.939, 7.621], [2.795, 8.229, 9.621], [5.746, 5.693, 7.133], [5.578, 3.431, 11.656], [9.728, 3.36, 6.314], [9.455, 9.55, 10.618], [2.613, 1.866, 13.99], [7.892, 8.933, 8.67], [1.493, 2.901, 11.882], [4.562, 0.267, 6.742], [6.863, 2.815, 7.808], [6.446, 6.486, 11.738], [9.256, 2.418, 11.586], [6.655, 2.344, 12.263], [6.57, 7.253, 10.276], [1.737, 2.535, 6.409], [1.404, 1.349, 7.485], [3.181, 6.99, 6.988], [0.681, 6.472, 10.186], [0.522, 5.616, 8.817], [4.098, 9.515, 7.609], [9.602, 9.902, 12.182], [4.125, 9.221, 13.451], [2.936, 9.624, 8.761], [5.341, 8.984, 8.498], [10.031, 4.957, 6.439], [0.35, 0.454, 12.312], [1.696, 6.51, 6.587], [0.333, 1.892, 11.506], [3.604, 8.276, 10.992], [2.535, 7.148, 13.175], [3.284, 7.019, 8.623], [5.412, 4.876, 8.494], [4.046, 0.963, 17.107], [0.601, 1.62, 9.938], [6.327, 4.863, 11.518], [1.871, 3.975, 7.177], [4.145, 3.388, 12.342], [6.883, 3.196, 6.213], [1.61, 5.865, 12.884], [2.646, 3.114, 13.097], [3.531, 8.483, 6.486], [2.207, 4.592, 13.647], [0.426, 2.668, 5.453], [3.868, 7.948, 12.621], [5.512, 3.273, 8.608], [0.095, 1.511, 8.44], [9.714, 6.663, 10.869], [7.833, 6.699, 12.595], [1.619, 5.69, 11.236], [0.017, 6.07, 13.259], [6.562, 4.777, 6.084], [2.567, 0.321, 17.019], [8.278, 0.235, 12.666], [8.546, 10.174, 9.453], [9.449, 0.382, 8.343], [4.343, 6.039, 6.408], [8.344, 2.953, 5.606], [7.892, 1.483, 11.697], [5.443, 2.842, 10.134], [5.15, 6.908, 12.549], [0.892, 5.282, 7.279], [4.426, 1.811, 6.366], [4.299, 2.592, 7.789], [5.72, 2.302, 5.518], [7.447, 1.806, 24.117], [0.442, 2.842, 20.414], [2.194, 0.662, 24.536], [0.431, 8.128, 20.409], [3.946, 1.812, 24.116], [5.765, 9.424, 20.855], [9.192, 0.286, 19.326], [2.191, 5.916, 24.544], [0.443, 3.066, 22.538], [9.194, 8.355, 24.486], [0.414, 6.853, 18.723], [9.176, 1.715, 20.733], [3.972, 2.845, 20.313], [5.698, 0.662, 24.54], [0.078, 7.998, 15.878], [2.105, 6.949, 20.594], [2.229, 1.685, 20.518], [7.367, 2.82, 20.386], [9.218, 4.22, 20.919], [0.441, 5.591, 22.73], [3.941, 7.066, 24.114], [2.103, 0.157, 19.147], [9.194, 9.723, 23.008], [5.908, 5.457, 19.127], [7.464, 8.05, 20.393], [5.686, 4.269, 20.92], [9.185, 5.466, 19.136], [9.216, 6.954, 20.603], [9.191, 5.914, 24.547], [0.443, 1.808, 24.117], [5.695, 9.727, 23.011], [5.64, 1.617, 20.684], [5.693, 5.918, 24.544], [2.097, 9.482, 20.882], [7.456, 6.721, 18.759], [2.28, 4.222, 20.839], [7.446, 0.34, 22.719], [5.693, 3.104, 24.491], [9.195, 3.1, 24.5], [2.193, 9.729, 23.008], [2.19, 8.357, 24.48], [0.443, 8.317, 22.527], [7.444, 7.063, 24.116], [0.443, 0.344, 22.722], [9.193, 4.473, 23.025], [7.453, 3.063, 22.538], [5.69, 8.358, 24.486], [3.987, 1.298, 18.767], [3.944, 8.318, 22.528], [0.35, 1.454, 18.82], [2.079, 5.496, 19.076], [5.359, 3.385, 18.778], [7.636, 4.215, 18.953], [5.805, 0.138, 19.191], [5.771, 6.926, 20.632], [7.448, 8.312, 22.53], [3.943, 5.59, 22.731], [3.868, 9.258, 19.015], [3.947, 0.344, 22.724], [5.694, 4.478, 23.022], [2.196, 3.103, 24.492], [7.538, 9.404, 18.872], [0.376, 4.244, 18.988], [3.978, 6.312, 19.039], [0.442, 7.065, 24.114], [7.477, 1.368, 18.89], [3.946, 7.908, 20.443], [9.192, 0.657, 24.538], [9.195, 9.494, 20.901], [7.446, 5.59, 22.73], [2.191, 4.476, 23.02], [3.946, 3.066, 22.534], [9.453, 5.568, 17.03], [0.917, 3.056, 16.466], [1.892, 5.829, 16.948], [5.268, 5.246, 16.982], [8.443, 4.572, 9.568], [0.332, 6.642, 16.848], [1.628, 9.867, 14.729], [3.937, 7.791, 16.506], [2.981, 3.764, 18.354], [4.442, 3.775, 17.326], [4.25, 2.381, 16.279], [0.37, 9.487, 18.902], [7.789, 7.997, 16.366], [5.349, 0.027, 17.086], [3.862, 0.557, 11.574]]}, "structure_after_r2SCAN": {"cell_angstrom": [10.5, 10.5, 30.0], "elements": "O O O O O Si Si O Si Si Si Si O O O O O O Si O O O Si O Si Si O Si Si O O O O O O Si O O O O Si O O O O Si Si Si O O O Si Si Si O O O O O O O Si O O O Si O O Si Si O O Hf Hf O Hf Hf O Hf O O O O O Hf O O O O Hf O O Hf Hf Hf Hf Hf O Hf O O Hf Hf O O O O O O O O Hf O O Hf O Hf O O O O O Hf O O Hf O O O O O Hf O O O O Hf O Hf O O O Hf O O Rb O O Rb Ge Rb Rb O Ge O O Rb O Rb", "tags": "111000101010110100111100010011000101110011101011010100111101110001110000212121122211121111122121111122212111222222222221211111122122211121121222111111111111111", "positions_angstrom": [[7.67, 0.822, 10.238], [1.295, 7.901, 9.972], [9.753, 8.456, 12.953], [3.056, 2.138, 5.575], [9.836, 2.84, 7.868], [6.588, 8.017, 8.825], [9.389, 6.947, 12.455], [6.633, 6.939, 7.621], [2.845, 8.25, 9.671], [5.746, 5.693, 7.133], [5.648, 3.445, 11.621], [9.728, 3.36, 6.314], [9.472, 9.522, 10.638], [2.97, 1.91, 14.053], [7.892, 8.933, 8.67], [1.622, 2.761, 11.953], [4.562, 0.267, 6.742], [6.863, 2.815, 7.808], [6.42, 6.452, 11.697], [9.365, 2.394, 11.648], [6.758, 2.394, 12.232], [6.549, 7.26, 10.258], [1.737, 2.535, 6.409], [1.404, 1.349, 7.485], [3.181, 6.99, 6.988], [0.68, 6.432, 10.224], [0.522, 5.616, 8.817], [4.098, 9.515, 7.609], [9.646, 9.866, 12.22], [4.234, 8.914, 13.645], [2.936, 9.624, 8.761], [5.341, 8.984, 8.498], [10.031, 4.957, 6.439], [0.422, 0.372, 12.302], [1.696, 6.51, 6.587], [0.43, 1.821, 11.542], [3.687, 8.373, 11.017], [2.404, 7.13, 12.922], [3.284, 7.019, 8.623], [5.412, 4.876, 8.494], [6.116, 0.505, 17.192], [0.601, 1.653, 9.932], [6.432, 4.844, 11.405], [1.871, 3.975, 7.177], [4.222, 3.486, 12.296], [6.883, 3.196, 6.213], [1.53, 5.798, 12.908], [2.772, 3.117, 13.118], [3.531, 8.483, 6.486], [2.216, 4.56, 13.641], [0.426, 2.668, 5.453], [3.837, 7.827, 12.638], [5.512, 3.273, 8.608], [0.095, 1.511, 8.44], [9.69, 6.683, 10.847], [7.784, 6.73, 12.556], [1.472, 5.493, 11.25], [-0.076, 6.002, 13.261], [6.562, 4.777, 6.084], [4.668, -0.198, 17.066], [8.321, 0.213, 12.681], [8.571, 10.16, 9.479], [9.449, 0.382, 8.343], [4.343, 6.039, 6.408], [8.344, 2.953, 5.606], [7.993, 1.489, 11.737], [5.486, 2.814, 10.116], [5.05, 6.72, 12.427], [0.892, 5.282, 7.279], [4.426, 1.811, 6.366], [4.299, 2.592, 7.789], [5.72, 2.302, 5.518], [9.54, 1.333, 24.229], [2.545, 2.362, 20.546], [4.287, 0.189, 24.648], [2.493, 7.656, 20.513], [6.039, 1.34, 24.228], [7.851, 8.954, 20.939], [11.276, -0.186, 19.463], [4.284, 5.443, 24.656], [2.537, 2.593, 22.65], [11.287, 7.883, 24.598], [2.418, 6.397, 18.776], [11.288, 1.224, 20.863], [6.065, 2.368, 20.454], [7.792, 0.189, 24.652], [1.843, 7.271, 15.765], [4.157, 6.477, 20.658], [4.326, 1.202, 20.632], [9.482, 2.339, 20.532], [11.279, 3.722, 21.023], [2.535, 5.118, 22.842], [6.035, 6.593, 24.226], [4.21, -0.317, 19.278], [11.288, 9.251, 23.12], [7.939, 4.977, 19.269], [9.527, 7.577, 20.524], [7.773, 3.774, 21.016], [11.22, 4.971, 19.309], [11.293, 6.474, 20.735], [11.285, 5.441, 24.659], [2.536, 1.336, 24.229], [7.788, 9.254, 23.123], [7.727, 1.144, 20.748], [7.787, 5.445, 24.656], [4.185, 9.004, 20.968], [9.509, 6.227, 18.912], [4.407, 3.751, 20.892], [9.54, -0.132, 22.831], [7.786, 2.631, 24.603], [11.288, 2.628, 24.612], [4.286, 9.257, 23.12], [4.284, 7.884, 24.592], [2.536, 7.844, 22.639], [9.538, 6.59, 24.228], [2.536, -0.129, 22.834], [11.287, 4.0, 23.137], [9.546, 2.591, 22.65], [7.783, 7.885, 24.598], [6.053, 0.848, 18.832], [6.038, 7.845, 22.64], [2.438, 0.99, 18.921], [4.129, 5.037, 19.138], [7.297, 2.994, 18.843], [9.666, 3.72, 19.083], [7.902, -0.332, 19.286], [7.82, 6.444, 20.759], [9.542, 7.84, 22.642], [6.036, 5.117, 22.843], [5.959, 8.798, 19.116], [6.04, -0.129, 22.836], [7.787, 4.005, 23.134], [4.289, 2.63, 24.604], [9.623, 8.924, 18.97], [2.444, 3.801, 19.153], [6.037, 5.858, 19.1], [2.535, 6.592, 24.226], [9.582, 0.908, 19.002], [6.01, 7.439, 20.559], [11.286, 0.184, 24.65], [11.285, 9.008, 20.997], [9.539, 5.117, 22.842], [4.284, 4.004, 23.132], [6.039, 2.593, 22.646], [11.436, 4.979, 17.168], [2.704, 2.692, 16.72], [3.88, 5.41, 16.97], [7.322, 4.786, 16.962], [8.549, 4.432, 9.704], [2.267, 6.096, 16.93], [2.463, 9.828, 15.708], [5.754, 7.46, 16.643], [4.914, 3.327, 18.265], [6.425, 3.36, 17.358], [6.285, 1.909, 16.32], [2.47, 9.019, 18.965], [9.579, 7.155, 16.479], [7.442, -0.408, 17.144], [4.583, 0.508, 12.446]]}, "run_times": ["melt and quench of 2 cells with the learned potential PET-MAD, 64 runs (159 atoms): 2,054 to 6,371 s each on 4 vCPUs (AMD EPYC, Intel Xeon).", "r²SCAN relaxation, 125 runs (159 atoms): 105 to 773 s each on 16 vCPUs (AMD EPYC, Intel Xeon).", "HSE06 single point, 4 runs (159 atoms): 440 to 1,208 s each on 16 vCPUs (AMD EPYC, Intel Xeon)."]}